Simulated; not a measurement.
{"formula": "MgAg4", "space_group": "C2/m", "property": "relaxed structure and formation energy", "method": {"name": "r²SCAN", "program": "dft", "known_error": "On alloys and other crystals with few anions or none in our tests, it missed measured formation enthalpies by 0.05 eV per atom and volumes by 1.5% on average. Its competing phases and elements may have used any of our builds. Put on one zero, their energies agreed within 0.13 meV per atom in nine of ten, but about one magnetic run in fifty ended in another state."}, "notes": ["A learned potential took the relaxation's first steps, and DFT finished it. No distortion of lower symmetry was looked for, except any that an order of spins or orbitals brings, so the crystal may be unstable against one.", "The hull is built from a list of measured and predicted phases of these elements, in the same method. Most of those were relaxed by a learned potential and then loosely by DFT, which in a few left the potential's cell as it was.", "In our tests the cohesive energies of 22 transition metals missed by 0.4 eV per atom on average, and a compound carries its elements' errors in proportion.", "The states at the Fermi level are averaged over about 0.1 eV.", "A label such as Ag1 counts that element's sites, in the structure's order.", "The formation energy is relative to hcp Mg and fcc Ag."], "structure": {"cell": {"a": 9.645, "b": 3.009, "c": 7.074, "beta": 121.38}, "sites": [["Mg", "2a", 0, 0, 0], ["Ag", "4i", 0.1994, 0, 0.8004], ["Ag", "4i", 0.3993, 0, 0.6002]], "relaxed_in": "r²SCAN", "before_relaxation": {"source": "a calculated one from the Alexandria database", "space_group": "C2/m", "cell": {"a": 9.741, "b": 3.155, "c": 7.098, "beta": 124.03}, "sites": [["Mg", "2a", 0, 0, 0], ["Ag", "4i", 0.2004, 0, 0.8011], ["Ag", "4i", 0.3996, 0, 0.601]]}}, "values": {"formation_energy_eV_per_atom": -0.076, "energy_above_hull_meV_per_atom": 28, "cohesive_energy_eV_per_atom": 2.71, "band_gap_eV": 0.0, "states_at_fermi_level_per_eV_per_atom": 0.27, "unenhanced_sommerfeld_coefficient_mJ_per_K2_per_mol_of_atoms": 0.64, "density_g_per_cm3": 8.64, "volume_Å3_per_atom": 17.53, "magnetic_order": "none", "dimensions_of_bonding": 3, "is_polar": false, "nearest_neighbours_Å": {"Ag–Ag": 2.88, "Mg–Ag": 2.89}, "neighbours": {"Mg": "10 Ag (4 at 2.89, 4 at 2.90 and 2 at 2.92 Å) and 2 Mg at 3.01 Å [cuboctahedron]", "Ag1": "9 Ag at 2.88 to 3.01 Å and 3 Mg (2 at 2.90 and 1 at 2.92 Å) [cuboctahedron]", "Ag2": "10 Ag at 2.88 to 3.01 Å and 2 Mg at 2.89 Å [cuboctahedron]"}, "lowest_mixture_of_other_formulas": [{"formula": "Mg3Ag13", "space_group": "P4mm", "share_of_atoms": 0.8, "formation_energy_eV_per_atom": -0.098, "structure_is_by_analogy": true}, {"formula": "MgAg3", "space_group": "Cmcm", "share_of_atoms": 0.2, "formation_energy_eV_per_atom": -0.13, "structure_is_by_analogy": true}], "energy_above_that_mixture_meV_per_atom": 28}, "notes_on_the_results": {"notes": ["Another structure of this formula, one from Alexandria in space group I4/m, lies 27 meV per atom below the crystal. That structure has a formation energy of −0.103 eV per atom and 17.5 Å³ per atom, and is listed with 5 atoms in its primitive cell. On its own mesh of k-points, that structure's gap is zero in r²SCAN.", "No lower state came from starting with parallel spins."]}, "run_times": {"relaxation_and_ground_state": ["The learned potential PET-MAD, first guess at the structure, which DFT may not use (5 atoms): 10 s on 4 vCPUs (Intel Xeon).", "r²SCAN single point, 5 runs (5 atoms): from 10 s (400 k-points, light settings) to 40 s (400 k-points, spin-polarised, light settings) on 4 vCPUs (Intel Xeon), summing to 2.0 min.", "r²SCAN relaxation, 2 runs (5 atoms): 8 s (1,080 k-points, 4 steps) and 13 s (432 k-points, 6 steps) on 16 vCPUs.", "r²SCAN single point with band energies (5 atoms, 525 k-points, bands at 637 k-points): 12 s on 16 vCPUs (Intel Xeon).", "Together these used 18 vCPU-minutes."]}}